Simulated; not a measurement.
{"formula": "Cu2FeInSe4", "space_group": "I-42m", "property": "magnetic ground state among collinear orders", "method": {"name": "r²SCAN", "program": "dft", "known_error": "On insulators without a U in our tests, it told rightly whether a magnet has a net moment or is an antiferromagnet in 124 of 135, missed measured ordered moments by 0.4 μB on average, and gave an order to 9 of 22 that really have none. Its competing phases and elements may have used one too. Put on one zero, their energies agreed within 0.13 meV per atom in nine of ten, but about one magnetic run in fifty ended in another state."}, "notes": ["The moments are spins alone, and a site's is that within a sphere whose radius is about 0.4 of its atom's shortest bond."], "caution": "Some of these results are doubtful; see the notes after them.", "structure": {"cell": {"a": 5.689, "c": 11.306}, "sites": [["Cu", "4d", 0, 0.5, 0.25], ["Fe", "2a", 0, 0, 0], ["In", "2b", 0, 0, 0.5], ["Se", "8i", 0.2344, 0.2344, 0.133]], "relaxed_in": "r²SCAN", "starting_structure": "a calculated one from the Materials Project"}, "values": {"magnetic_order": "antiferromagnetic", "kind_of_order_is_decided_in_this_method": true, "net_moment_μB_per_formula_unit": 0.0, "site_moments_μB": {"Cu": [0.06, -0.06], "Fe": [3.53, -3.53], "Se": [0.07, -0.07]}, "list_of_orders": [{"order": "the ground state's order (spins opposed in half of the Fe–Fe pairs at 5.71 Å and half at 6.92 Å)", "energy_meV_per_magnetic_atom": -59}, {"order": "spins opposed in none of the Fe–Fe pairs at 5.71 Å and all at 6.92 Å", "energy_meV_per_magnetic_atom": -52}, {"order": "spins opposed in all of the Fe–Fe pairs at 5.71 Å and half at 6.92 Å", "energy_meV_per_magnetic_atom": -38}, {"order": "parallel spins", "energy_meV_per_magnetic_atom": 0}]}, "ground_state": {"method": "r²SCAN", "program": "dft", "energy_above_hull_meV_per_atom": 32}, "notes_on_the_results": {"notes": ["By their coarse meshes of k-points, the list's energies can be several meV off.", "Spins are opposed in half of the Fe–Fe pairs at 5.69 Å and in half at 6.94 Å. The spins form alternating (101) layers, 5.1 Å apart.", "This is the lowest state found from five collinear starts. The list's distances and energies, per Fe, are from rougher runs with fewer k-points, on the structure relaxed from parallel spins. With the two compared states relaxed and with the full k-points, this state lies 65 meV per Fe below parallel spins. The list leaves out the state without moments, which lies at +1899. In the list, the states at −52 and 0 are metals.", "By our own fit to the orders' energies, the couplings compete. So a non-collinear order, which this search leaves out, may be lower.", "Calculated moments can open a gap as narrow as this crystal's in one that is really a metal, as r²SCAN's do in TaSe₂, though a real gap may also be wider."]}}